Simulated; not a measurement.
{"material": "amorphous SiO₂/largely crystalline HfO₂ with an oxide layer of In", "family": "dipole layers between amorphous silica and largely crystalline hafnia", "design": {"dopant": "In", "codopant": null, "share": 50}, "added_cations_1e14_per_cm2": {"In": 7.26}, "method": "Learned potentials made this structure. NEP89 quenched the two films, and PET-MAD relaxed them, and then, with every mass set to 25 u, melted the middle of the stack at 5000 K, held it at 3200 K for 4.5 ps, cooled it to 1400 K in 9 ps and then to 100 K, and relaxed it. r²SCAN at 500 eV (PAW, Γ point, dipole correction) then relaxed it for up to 12 steps, towards 0.12 eV/Å. Atoms tagged 0 stayed where the potentials put them, and those tagged 2 moved as one body. The undoped stacks' and crystalline oxides' values were calculated beforehand in the DFT code, with the same PAW files. A threshold shift is the vacuum step of a blank, which is the same stack with a layer of HfO₂, less this stack's.", "check_against_measurements": "This method missed its check: for six elements, differences between mean shifts were 0.32 V off, where 0.25 was allowed and predicting no change gives 0.44. That supports a large change's direction, and not its size. The other quantities are unchecked. No measured shift was compared for In.", "limits": "There is no silicon channel, gate metal or fixed charge, and the layer was put at the interface by hand. The potentials have no explicit long-range electrostatics. PET-MAD's energies favour large dipoles more than r²SCAN's do, so it probably exaggerates differences between layers. The slab's free faces can set its gap. The melt's height is fixed by an assumed volume for each oxide, which the added thickness mostly repeats.", "note": "This is one small glass. Its step scatters from glass to glass by 0.6 to 1.2 V, depending on the layer, so only the mean of many is a prediction. A state's shares are as the DFT code divides it among the atoms, and another division would give other shares.", "zero_of_the_shifts": "The blank only adds HfO₂ to HfO₂, which should shift nothing, yet its vacuum step lies 0.26 ± 0.05 V from that of the stack with no layer, for an unknown cause. So the zero of these shifts is unsure by about that much, and those from the blank were mostly more negative than the measured ones. This layer's mean shift is negative from the blank and positive from the stack with no layer, so the calculation doesn't show which way it moves a threshold.", "threshold_shift_of_all_cells_V": {"mean": -0.026, "standard_error": 0.066, "cells": 124, "mean_from_the_stack_with_no_layer": 0.25}, "r2SCAN": {"vacuum_step_hafnia_less_silica_eV": -1.823, "slab_gap_eV": 2.765, "highest_filled_state_shares": {"O": 0.93, "Si": 0.03, "Hf": 0.0, "In": 0.04}, "lowest_empty_state_shares": {"O": 0.51, "Si": 0.0, "Hf": 0.08, "In": 0.41}, "threshold_shift_V": 0.178, "largest_force_left_eV_per_angstrom": 0.095, "dopants": {"In": {"effective_coordination_number": 4.59, "oxygen_bond_angstrom": 2.113, "share_of_its_oxygens_on_Si": 0.45, "share_of_its_oxygens_on_Hf": 0.59}}, "Si_O_Si_bridges": 40, "oxygens_on_one_Si": 16, "O_O_bonds": 0}, "structure_from_the_learned_potentials": {"cell_angstrom": [10.5, 10.5, 29.0], "elements": "O Si Si O O Si Si O O Si O O Si O O O O O Si O O O O O O O O O Si O O Si O O O Si Si O O O Si O O O Si O O Si O O Si Si Si O Si O O O O Si O O Si Si Si O Si Si O O O O O O Hf O Hf Hf O O O O Hf Hf O Hf O O O O O O Hf Hf O O Hf Hf O O Hf O O Hf Hf O O O O Hf Hf O O Hf O O Hf O O O O O Hf O O Hf O Hf O Hf O O O O Hf O O O Hf O O O O Hf O In O O In In O O O O In In In O O In O O In O", "tags": "01110100000101101000111101010101000000001111011110100011100101011101100111221122212122111222121122112212222111121121112212121211122222121122112111111111111111111111", "positions_angstrom": [[0.079, 10.281, 7.757], [2.893, 5.83, 15.767], [5.796, 6.083, 10.078], [1.23, 3.742, 9.945], [1.404, 2.57, 7.554], [7.197, 3.365, 9.162], [5.028, 10.358, 7.122], [2.867, 2.865, 5.443], [10.083, 4.404, 7.777], [9.795, 4.608, 6.166], [2.537, 8.238, 8.526], [8.746, 3.219, 9.52], [1.362, 2.436, 5.932], [0.688, 10.401, 12.6], [4.531, 0.64, 11.212], [9.0, 10.304, 5.598], [6.639, 7.365, 9.486], [5.268, 10.115, 8.701], [1.043, 3.939, 8.353], [8.203, 4.44, 5.814], [8.688, 9.095, 9.209], [6.694, 4.832, 9.659], [2.195, 3.309, 12.511], [0.889, 9.26, 10.127], [4.459, 1.349, 6.818], [1.732, 1.322, 10.694], [0.972, 0.906, 5.542], [5.575, 6.499, 11.645], [0.024, 10.211, 6.12], [0.708, 5.386, 12.531], [4.045, 9.175, 6.589], [6.988, 3.901, 13.511], [6.815, 3.069, 7.598], [0.403, 8.743, 5.599], [2.076, 5.134, 7.958], [9.358, 0.05, 8.81], [3.682, 5.298, 8.18], [0.218, 3.483, 5.405], [10.279, 6.094, 5.716], [7.656, 1.917, 5.479], [4.461, 7.622, 12.042], [3.018, 6.869, 12.239], [4.366, 6.541, 15.692], [5.414, 3.949, 13.097], [0.621, 7.326, 6.339], [4.265, 5.592, 9.668], [8.431, 7.644, 11.485], [5.186, 9.959, 10.341], [6.727, 9.633, 10.83], [2.228, 7.192, 6.128], [0.729, 0.09, 11.031], [4.264, 2.882, 6.289], [7.805, 0.562, 6.343], [8.265, 0.832, 7.888], [1.367, 4.216, 13.634], [7.356, 2.356, 13.014], [6.518, 2.297, 10.216], [6.435, 10.212, 6.339], [4.238, 3.925, 7.547], [1.473, 6.755, 11.919], [4.31, 6.599, 7.427], [1.108, 6.766, 10.341], [3.308, 7.849, 7.137], [1.245, 2.778, 11.259], [1.111, 7.942, 9.195], [9.766, 0.657, 10.286], [7.058, 3.302, 6.027], [7.648, 8.405, 10.261], [4.796, 8.363, 13.411], [5.545, 3.432, 5.41], [0.199, 7.421, 7.923], [10.361, 2.737, 12.043], [4.837, 9.371, 17.475], [2.75, 1.877, 18.758], [4.134, 3.742, 22.069], [0.252, 3.745, 23.544], [8.66, 8.801, 19.188], [6.73, 0.617, 16.992], [5.55, 5.497, 21.586], [3.02, 5.492, 21.781], [2.694, 0.241, 23.592], [8.04, 4.869, 12.702], [6.798, 1.992, 23.17], [0.118, 5.631, 19.205], [8.272, 5.493, 21.782], [6.799, 8.991, 23.17], [9.443, 0.197, 19.882], [6.732, 7.644, 15.775], [1.863, 9.968, 18.263], [7.944, 7.241, 23.593], [5.503, 3.745, 23.541], [5.547, 1.995, 21.584], [3.396, 5.505, 19.13], [1.549, 8.99, 23.171], [0.156, 3.854, 14.613], [9.134, 4.048, 19.875], [1.549, 5.491, 23.172], [4.136, 7.243, 22.071], [9.235, 6.985, 20.047], [1.675, 4.326, 19.397], [1.549, 1.992, 23.17], [0.253, 0.245, 23.543], [1.722, 6.808, 18.84], [9.386, 3.742, 22.07], [9.385, 7.244, 22.07], [0.252, 7.247, 23.546], [0.298, 1.996, 21.586], [9.117, 6.546, 14.741], [3.022, 9.641, 15.456], [7.171, 5.298, 19.463], [8.493, 2.138, 19.066], [3.021, 8.991, 21.782], [1.806, 7.009, 15.779], [5.025, 8.724, 15.341], [7.944, 0.241, 23.592], [10.492, 2.156, 18.413], [1.523, 3.221, 17.594], [8.04, 9.626, 17.437], [2.694, 7.239, 23.594], [3.02, 1.994, 21.78], [5.405, 5.557, 18.402], [8.271, 8.993, 21.781], [5.038, 2.042, 19.418], [2.695, 3.742, 23.595], [6.904, 7.876, 19.359], [9.384, 0.243, 22.068], [4.952, 1.623, 17.407], [9.255, 6.418, 12.801], [4.323, 0.18, 19.986], [4.134, 0.243, 22.069], [5.502, 0.247, 23.542], [0.3, 5.497, 21.587], [8.271, 1.994, 21.78], [5.502, 7.246, 23.545], [5.185, 8.897, 19.411], [0.299, 8.996, 21.586], [7.188, 4.287, 15.116], [2.162, 1.922, 16.213], [6.799, 5.491, 23.171], [5.549, 8.996, 21.587], [0.021, 9.224, 15.714], [0.085, 4.72, 17.375], [7.945, 3.741, 23.594], [3.19, 0.525, 17.079], [2.953, 4.878, 17.135], [9.184, 4.652, 15.877], [6.755, 3.342, 19.412], [6.092, 10.372, 15.267], [6.164, 5.732, 16.43], [5.309, 2.304, 11.92], [0.556, 7.75, 12.812], [8.03, 2.108, 17.153], [7.932, 5.411, 17.62], [4.112, 7.32, 19.931], [8.565, 2.304, 11.322], [1.223, 8.25, 17.303], [1.322, 9.269, 14.174], [9.77, 7.703, 17.845], [2.578, 4.876, 14.495], [8.735, 8.204, 16.014], [4.186, 3.801, 19.998], [6.805, 0.737, 19.137], [1.077, 0.879, 19.655], [4.308, 8.635, 10.776]]}, "structure_after_r2SCAN": {"cell_angstrom": [10.5, 10.5, 29.0], "elements": "O Si Si O O Si Si O O Si O O Si O O O O O Si O O O O O O O O O Si O O Si O O O Si Si O O O Si O O O Si O O Si O O Si Si Si O Si O O O O Si O O Si Si Si O Si Si O O O O O O Hf O Hf Hf O O O O Hf Hf O Hf O O O O O O Hf Hf O O Hf Hf O O Hf O O Hf Hf O O O O Hf Hf O O Hf O O Hf O O O O O Hf O O Hf O Hf O Hf O O O O Hf O O O Hf O O O O Hf O In O O In In O O O O In In In O O In O O In O", "tags": "01110100000101101000111101010101000000001111011110100011100101011101100111221122212122111222121122112212222111121121112212121211122222121122112111111111111111111111", "positions_angstrom": [[0.079, 10.281, 7.757], [2.868, 6.024, 15.41], [5.815, 6.047, 10.043], [1.221, 3.714, 9.94], [1.404, 2.57, 7.554], [7.194, 3.32, 9.158], [5.028, 10.358, 7.122], [2.867, 2.865, 5.443], [10.083, 4.404, 7.777], [9.795, 4.608, 6.166], [2.537, 8.238, 8.526], [8.744, 3.177, 9.528], [1.362, 2.436, 5.932], [0.662, 10.361, 12.527], [4.454, 0.511, 11.203], [9.0, 10.304, 5.598], [6.641, 7.316, 9.399], [5.268, 10.115, 8.701], [1.043, 3.939, 8.353], [8.203, 4.44, 5.814], [8.654, 9.1, 9.166], [6.705, 4.786, 9.663], [2.223, 3.196, 12.443], [0.838, 9.2, 10.101], [4.459, 1.349, 6.818], [1.709, 1.262, 10.597], [0.972, 0.906, 5.542], [5.602, 6.507, 11.601], [0.024, 10.211, 6.12], [0.69, 5.256, 12.413], [4.045, 9.175, 6.589], [6.872, 3.917, 13.28], [6.815, 3.069, 7.598], [0.403, 8.743, 5.599], [2.076, 5.134, 7.958], [9.358, 0.05, 8.81], [3.682, 5.298, 8.18], [0.218, 3.483, 5.405], [10.279, 6.094, 5.716], [7.656, 1.917, 5.479], [4.411, 7.58, 11.886], [3.01, 6.776, 12.13], [4.329, 6.728, 15.344], [5.339, 3.975, 12.767], [0.621, 7.326, 6.339], [4.276, 5.563, 9.663], [8.412, 7.601, 11.386], [5.147, 9.876, 10.302], [6.673, 9.547, 10.822], [2.228, 7.192, 6.128], [0.698, 0.046, 10.97], [4.264, 2.882, 6.289], [7.805, 0.562, 6.343], [8.265, 0.832, 7.888], [1.369, 4.122, 13.527], [7.249, 2.324, 12.975], [6.498, 2.232, 10.174], [6.435, 10.212, 6.339], [4.238, 3.925, 7.547], [1.468, 6.623, 11.818], [4.31, 6.599, 7.427], [1.115, 6.672, 10.247], [3.308, 7.849, 7.137], [1.242, 2.7, 11.209], [1.117, 7.904, 9.175], [9.736, 0.636, 10.288], [7.058, 3.302, 6.027], [7.62, 8.374, 10.187], [4.666, 8.493, 13.154], [5.545, 3.432, 5.41], [0.199, 7.421, 7.923], [10.38, 2.662, 12.042], [4.839, 9.618, 17.079], [2.667, 2.111, 18.268], [3.994, 3.914, 21.632], [0.112, 3.917, 23.107], [8.564, 9.008, 18.766], [6.727, 0.861, 16.537], [5.41, 5.669, 21.149], [2.88, 5.664, 21.344], [2.554, 0.412, 23.155], [8.049, 4.74, 12.478], [6.658, 2.163, 22.733], [-0.01, 5.819, 18.783], [8.132, 5.664, 21.344], [6.659, 9.162, 22.733], [9.354, 0.404, 19.455], [6.696, 7.82, 15.443], [1.82, 10.187, 17.868], [7.804, 7.412, 23.156], [5.363, 3.917, 23.104], [5.407, 2.167, 21.147], [3.273, 5.671, 18.756], [1.409, 9.161, 22.734], [0.247, 3.792, 14.64], [9.067, 4.212, 19.473], [1.409, 5.663, 22.735], [3.996, 7.414, 21.634], [9.003, 7.114, 19.626], [1.548, 4.494, 18.942], [1.409, 2.163, 22.732], [0.113, 0.416, 23.106], [1.614, 6.994, 18.478], [9.246, 3.914, 21.632], [9.245, 7.415, 21.633], [0.112, 7.418, 23.109], [0.158, 2.168, 21.149], [9.01, 6.48, 14.523], [3.018, 9.779, 15.164], [7.075, 5.512, 19.127], [8.438, 2.352, 18.66], [2.881, 9.163, 21.344], [1.795, 7.228, 15.386], [5.016, 8.935, 15.031], [7.804, 0.412, 23.155], [10.408, 2.343, 17.92], [1.415, 3.44, 17.061], [8.023, 9.851, 17.001], [2.554, 7.41, 23.157], [2.88, 2.165, 21.343], [5.31, 5.768, 18.06], [8.131, 9.164, 21.344], [4.991, 2.256, 18.975], [2.555, 3.913, 23.158], [6.784, 8.158, 18.901], [9.244, 0.414, 21.631], [4.944, 1.84, 16.966], [9.247, 6.329, 12.621], [4.245, 0.396, 19.542], [3.994, 0.414, 21.632], [5.362, 0.418, 23.105], [0.16, 5.668, 21.15], [8.131, 2.165, 21.343], [5.362, 7.417, 23.108], [5.043, 9.082, 18.999], [0.159, 9.167, 21.148], [6.988, 4.391, 14.852], [2.224, 2.151, 15.73], [6.659, 5.663, 22.734], [5.409, 9.167, 21.15], [-0.034, 9.316, 15.386], [-0.026, 4.947, 16.98], [7.805, 3.913, 23.157], [3.162, 0.76, 16.665], [2.876, 5.095, 16.779], [8.967, 4.506, 15.673], [6.686, 3.549, 19.049], [6.061, 10.586, 14.846], [6.1, 5.924, 16.105], [5.219, 2.206, 11.814], [0.53, 7.639, 12.654], [8.006, 2.432, 16.7], [7.848, 5.577, 17.303], [3.976, 7.51, 19.513], [8.549, 2.309, 11.346], [1.154, 8.445, 16.987], [1.391, 9.141, 13.961], [9.704, 7.865, 17.513], [2.561, 4.96, 14.241], [8.705, 8.292, 15.646], [4.075, 3.962, 19.578], [6.782, 0.998, 18.671], [1.009, 1.127, 19.201], [4.257, 8.527, 10.579]]}, "run_times": ["melt and quench of 2 cells with the learned potential PET-MAD, 64 runs (164 atoms): 2,241 to 4,167 s each on 4 vCPUs (AMD EPYC, Intel Xeon).", "r²SCAN relaxation, 127 runs (164 atoms): 98 to 1,196 s each on 16 vCPUs (AMD EPYC, Intel Xeon).", "HSE06 single point, 4 runs (164 atoms): 420 to 508 s each on 16 vCPUs (AMD EPYC)."]}